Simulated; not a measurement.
{"material": "GaN with La on 8.33% of the cation sites, stress-free", "series": ["GaN with 4 X on cation sites, in a cell of 48 formula units, stress-free: the element X changes", "Wurtzites with 4 La on cation sites, in a cell of 48 formula units, stress-free: the host changes", "GaN with n La on cation sites, in a cell of 48 formula units, stress-free: the number n changes"], "method": "Plane-wave PAW DFT in our DFT code, with static nuclei, in a neutral periodic cell of 48 formula units, Ga44La4N48. Structures were searched with the learned potential PET-MAD, which also proposed the steps, and relaxed on r²SCAN+rVV10's forces at the k-point (¼, ¼, ¼). Values in r²SCAN, PBEsol and LDA are each relaxed again in that functional, on its own lattice, and HSE06's are single points on the r²SCAN+rVV10 structures. Energies, gaps and charges are taken on four k-points that include Γ, after a search for lower electronic states, which also tries spin in the main method, and in the others if the gap is narrow. A gap is between the last filled and the first empty level there, a defect's included. The smooth cutoff is centred at 570 eV, or 510 eV in HSE06. The cell's size and c/a are free, and it keeps its hexagonal shape. The cations are in one fixed quasi-random arrangement. Coordinations are Hoppe's effective ones, with their weighted bond lengths. The dopants' and vacancies' sites aren't searched again in the reversed state, so it can differ in energy. Uniform reversal is a climbing elastic band on which the columns of atoms along c are held in step. The atoms are otherwise free. A barrier is its top over the starting state. That top wasn't tested for a second unstable direction, so a lower way may lie beside it. The polarisation is half the charge that a reversal moves along c, by Berry phases. Those phases, and the images' and the reversed state's energies, are at (¼, ¼, ¼). The steepest slope is the field along c at which the band's own path would run downhill throughout. Nothing is relaxed in a field, so it only estimates the intrinsic coercive field. Real films switch by nuclei and moving walls, at lower fields. The free path holds no atoms, and its barrier depends on the cell's size. It was searched with PET-MAD, on which its way between the saddles rests. The other methods have only the saddle that is highest in the main one.", "known_errors": ["The checks against measurements give mean differences, for r²SCAN+rVV10 unless another method is named. Our marks were set beforehand. A value's is in brackets, and changes between compositions or stresses have to be within 50% of their size, with 80% going the right way.", "The polarisation, against the remanent one of AlScN, AlBN, AlYN, AlGdN, GaScN and ZnMgO films: 7% off on 15 values (mark 10%); the changes are 37% off; 6 of 6 go the right way. This met our marks.", "The steepest slope of a uniform reversal's energy against its polarisation, in stress-free cells, against alloy films' coercive fields: 4.0 times as large on 9 values (mark 50%). This missed our marks. In clamped AlScN it's 6 times. Films switch by nuclei and moving walls.", "That slope's relative changes, against those of coercive fields: the changes are 39% off; 12 of 14 go the right way. This met our marks.", "Barriers have no measured values. Other dopants weren't checked, nor the effects of vacancies.", "VASP's r²SCAN+rVV10 differs by 1% on 6 barriers (of 228 meV per formula unit on average).", "In undoped crystals, on 24 barriers (of 409 meV per formula unit on average), the differences from the RPA are 3% for r²SCAN+rVV10, 4% for r²SCAN, 8% for PBEsol, 4% for LDA and 2% for HSE06.", "The free path is searched twice, the second time harder, and the lower sound one is kept. ", "Our DFT code warns that the Berry phases' mesh is coarse, but 2×2×4 k-points changed 7 polarisations by 0.2% at most.", "Another quasi-random arrangement of the dopants changed 12 uniform barriers by 4% on average, and 19 meV per formula unit at most."], "starting_state": {"r²SCAN+rVV10": {"a_A": 3.248, "c_A": 5.249, "c_over_a": 1.616, "mean_u": 0.3787, "least_and_most_buckling_of_a_column_A": [0.44, 0.71], "volume_per_cation_site_A3": 23.98, "by_element": {"Ga": {"coordination": 4.0, "bond_A": 1.956, "bader_charge_e": 1.65}, "La": {"coordination": 4.1, "bond_A": 2.326, "bader_charge_e": 1.85}, "N": {"coordination": 3.8, "bond_A": 1.961, "bader_charge_e": -1.66}}}, "gap_eV": {"r²SCAN+rVV10": 1.88, "HSE06": 2.8}}, "uniform_reversal": {"by the layered hexagonal structure": {"motion": "Each buckled layer flattens, and buckles the other way.", "barrier_meV_per_formula_unit": {"r²SCAN+rVV10": 435.3, "r²SCAN": 438.1, "PBEsol": 406.9, "LDA": 424.6, "HSE06": 434.7}, "polarisation_uC_per_cm2": {"r²SCAN+rVV10": 126.5, "r²SCAN": 125.8, "PBEsol": 126.0, "LDA": 128.6}, "steepest_slope_as_a_field_there_and_back_MV_per_cm": {"r²SCAN+rVV10": [36.0, 35.7], "r²SCAN": [33.7, 33.4], "PBEsol": [34.9, 34.9], "LDA": [37.1, 36.9]}, "reversed_state's_energy_meV_per_formula_unit": {"r²SCAN+rVV10": 1.2, "r²SCAN": 1.2, "PBEsol": 1.1, "LDA": 1.2}, "r²SCAN+rVV10": {"anions'_mean_travel_against_the_cations_A": 1.273, "effective_charge_of_an_anion_over_that_travel_e": -2.97, "images": {"charge_switched_uC_per_cm2": [0.0, 5.8, 16.7, 35.5, 61.6, 92.5, 126.2, 160.1, 191.2, 217.5, 236.3, 247.1, 253.0], "energy_meV_per_formula_unit": [0.0, 19.5, 77.7, 173.0, 293.2, 395.6, 435.8, 395.5, 292.7, 172.6, 78.4, 21.0, 1.2], "largest_force_left_eV_per_A": 0.05}}, "top": {"r²SCAN+rVV10": {"a_A": 3.377, "c_A": 4.818, "c_over_a": 1.427, "mean_u": 0.4998, "least_and_most_buckling_of_a_column_A": [-0.01, 0.01], "volume_per_cation_site_A3": 23.79, "by_element": {"Ga": {"coordination": 3.6, "bond_A": 1.95, "bader_charge_e": 1.67}, "La": {"coordination": 4.4, "bond_A": 2.334, "bader_charge_e": 1.84}, "N": {"coordination": 3.3, "bond_A": 1.952, "bader_charge_e": -1.69}}}, "gap_eV": {"r²SCAN+rVV10": 1.67, "HSE06": 2.45}}}}, "lowest_free_path_found": {"search": "PET-MAD relaxed 10 paths, towards 1 reversed state. The one that was kept, by its r²SCAN+rVV10 top, began as the route by the layered hexagonal structure, taken by single columns. It has 21 high summits in PET-MAD, of which r²SCAN+rVV10 refined 1.", "barrier_meV_per_formula_unit": {"r²SCAN+rVV10": 88.3, "r²SCAN": 82.0, "PBEsol": 82.8, "LDA": 89.0, "HSE06": 79.6}, "r²SCAN+rVV10": {"barrier_eV_per_cell": 4.24, "barrier_over_the_lowest_uniform_one": 0.2, "columns_at_the_top": {"under a fifth of the way": 10, "on their way": 1, "over four fifths of the way": 13}}, "top": {"r²SCAN+rVV10": {"a_A": 3.249, "c_A": 5.375, "c_over_a": 1.654, "mean_u": 0.5143, "least_and_most_buckling_of_a_column_A": [-0.75, 0.79], "volume_per_cation_site_A3": 24.57, "by_element": {"Ga": {"coordination": 3.9, "bond_A": 1.952, "bader_charge_e": 1.65}, "La": {"coordination": 4.1, "bond_A": 2.343, "bader_charge_e": 1.87}, "N": {"coordination": 3.7, "bond_A": 1.957, "bader_charge_e": -1.67}}}, "gap_eV": {"r²SCAN+rVV10": 1.81, "HSE06": 2.71}}}, "changes": {"from": "GaN, stress-free", "the barrier to uniform reversal by the layered hexagonal structure, in meV per formula unit": {"r²SCAN+rVV10": -54.9, "r²SCAN": -57.3, "PBEsol": -61.2, "LDA": -62.4, "HSE06": -55.0, "methods_agree_on_the_sign": "yes"}, "the barrier on the lowest free path found, in meV per formula unit": {"r²SCAN+rVV10": -37.9, "r²SCAN": -38.0, "PBEsol": -35.7, "LDA": -37.6, "HSE06": -36.8, "methods_agree_on_the_sign": "yes"}, "the polarisation that reverses by the layered hexagonal structure, in μC/cm²": {"r²SCAN+rVV10": -7.7, "r²SCAN": -7.7, "PBEsol": -7.7, "LDA": -8.0, "methods_agree_on_the_sign": "yes"}}, "r²SCAN+rVV10_structure_at_the_top_by_the_layered_hexagonal_structure": {"cell_A": [[10.131, 0.0, 0.0], [0.0, 11.698, 0.0], [0.0, 0.0, 9.635]], "fractional_positions": {"Ga": "0.9988 0.0028 0.9696; 0.1632 0.2513 0.9688; 0.0034 0.1677 0.2162; 0.1603 0.4178 0.2029; 0.9916 0.0020 0.4699; 0.1588 0.2531 0.4697; 0.9998 0.1678 0.7235; 0.1576 0.4174 0.7325; 0.9970 0.5004 0.9689; 0.1605 0.7512 0.9676; 0.0038 0.6666 0.2166; 0.1605 0.9154 0.2058; 0.9891 0.4987 0.4699; 0.1555 0.7526 0.4722; 0.9997 0.6639 0.7248; 0.1585 0.9165 0.7323; 0.3303 0.9991 0.9694; 0.5031 0.2428 0.9832; 0.3276 0.1697 0.2028; 0.5037 0.4081 0.2096; 0.5087 0.2458 0.4534; 0.3296 0.1619 0.7377; 0.3299 0.5024 0.9729; 0.4996 0.7531 0.9550; 0.3263 0.6757 0.2008; 0.4975 0.9238 0.2052; 0.5046 0.7541 0.4895; 0.3241 0.6757 0.7375; 0.5045 0.9188 0.7356; 0.6716 0.9987 0.9706; 0.8347 0.2470 0.9708; 0.6720 0.1619 0.2150; 0.8386 0.4073 0.2108; 0.6772 0.9985 0.4702; 0.8346 0.2479 0.4681; 0.6730 0.1561 0.7234; 0.8398 0.4131 0.7283; 0.6729 0.4969 0.9701; 0.8375 0.7527 0.9618; 0.8410 0.9222 0.2169; 0.6791 0.4957 0.4691; 0.8393 0.7529 0.4826; 0.6746 0.6696 0.7252; 0.8387 0.9175 0.7251", "La": "0.3319 0.0005 0.4701; 0.5012 0.4077 0.7225; 0.3279 0.5060 0.4616; 0.6657 0.6707 0.2214", "N": "0.0015 0.0070 0.2085; 0.1641 0.2516 0.2051; 0.0007 0.1638 0.4790; 0.1372 0.4091 0.4574; 0.0001 0.0028 0.7309; 0.1672 0.2524 0.7328; 0.9982 0.1677 0.9604; 0.1635 0.4176 0.9797; 0.9950 0.5028 0.2076; 0.1622 0.7495 0.2052; 0.9998 0.6604 0.4806; 0.1361 0.9082 0.4605; 0.9983 0.4984 0.7310; 0.1589 0.7550 0.7346; 0.9962 0.6658 0.9606; 0.1632 0.9174 0.9782; 0.3296 0.0041 0.2036; 0.4990 0.2414 0.2078; 0.3319 0.1980 0.4706; 0.5279 0.4062 0.4498; 0.3264 0.9950 0.7362; 0.5037 0.2157 0.7263; 0.3309 0.1670 0.9694; 0.4984 0.4131 0.9799; 0.3340 0.5046 0.2015; 0.4746 0.7672 0.2121; 0.3302 0.7003 0.4761; 0.5291 0.9101 0.4815; 0.3069 0.5133 0.7357; 0.5003 0.7493 0.7319; 0.3317 0.6706 0.9642; 0.5006 0.9202 0.9586; 0.6688 0.9953 0.2058; 0.8395 0.2447 0.2271; 0.6706 0.1604 0.4552; 0.8346 0.4125 0.4710; 0.6746 0.9955 0.7353; 0.8304 0.2476 0.7118; 0.6723 0.1652 0.9831; 0.8375 0.4095 0.9677; 0.6724 0.4759 0.1998; 0.8602 0.7642 0.2322; 0.6681 0.6617 0.4876; 0.8351 0.9181 0.4731; 0.6913 0.5088 0.7374; 0.8387 0.7542 0.7115; 0.6703 0.6703 0.9576; 0.8368 0.9152 0.9689"}}, "run_times": ["one route's r²SCAN+rVV10 relaxations and elastic bands in our DFT code, with starts and steps from PET-MAD (96 atoms): 859 s on 4 vCPUs (AMD EPYC).", "a search for paths with PET-MAD, and its r²SCAN+rVV10 saddles in our DFT code (96 atoms): 2,433 s on 8 vCPUs (AMD EPYC).", "a search for paths with PET-MAD, and its r²SCAN+rVV10 saddles in our DFT code (96 atoms): 3,516 s on 16 vCPUs (AMD EPYC).", "r²SCAN+rVV10 single points in our DFT code, with a search for lower electronic states and Bader charges (96 atoms): 454 s on 8 vCPUs (AMD EPYC).", "the phases, bands and saddle relaxed again in r²SCAN, in our DFT code, with steps from PET-MAD (96 atoms): 925 s on 4 vCPUs (AMD EPYC).", "r²SCAN single points in our DFT code, with a search for lower electronic states (96 atoms): 102 s on 8 vCPUs (AMD EPYC).", "the phases, bands and saddle relaxed again in PBEsol, in our DFT code, with steps from PET-MAD (96 atoms): 525 s on 4 vCPUs (AMD EPYC).", "PBEsol single points in our DFT code, with a search for lower electronic states (96 atoms): 69 s on 8 vCPUs (AMD EPYC).", "the phases, bands and saddle relaxed again in LDA, in our DFT code, with steps from PET-MAD (96 atoms): 717 s on 4 vCPUs (AMD EPYC).", "LDA single points in our DFT code, with a search for lower electronic states (96 atoms): 61 s on 8 vCPUs (AMD EPYC).", "HSE06 single points in our DFT code, with a search for lower electronic states (96 atoms): 45 s on one H200.", "r²SCAN+rVV10 single points in our DFT code, with a search for lower electronic states and Berry phases (96 atoms): 143 s on 8 vCPUs (AMD EPYC).", "r²SCAN single points in our DFT code, with a search for lower electronic states and Berry phases (96 atoms): 152 s on 8 vCPUs (AMD EPYC).", "PBEsol single points in our DFT code, with a search for lower electronic states and Berry phases (96 atoms): 166 s on 8 vCPUs (AMD EPYC).", "LDA single points in our DFT code, with a search for lower electronic states and Berry phases (96 atoms): 148 s on 8 vCPUs (AMD EPYC)."]}